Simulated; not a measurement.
{"formula": "Mg2Si2AsP3", "space_group": "C2", "property": "surface energy and band edges", "of": {"face": "(0 0 1)", "termination": "half a plane of As, with Mg at 0.65 Å beneath it as cut"}, "method": {"name": "r²SCAN on a slab, with HSE06 for the band edges that are marked so", "program": "dft", "known_error": "In our tests on ten faces, ionisation energies were on average 0.4 eV off in HSE06 and 0.8 in r²SCAN, and up to 1.1 and 1.7 too low (MgO), and seven faces' affinities 0.3 and 0.4 eV off on average, and up to 0.9 and 1.2; the surface energy is untested."}, "notes": ["The band edges are the crystal's own, and leave out the face's states in the gap.", "The cut leaves half of one plane on each side, and a face that ends in a whole plane can have very different values.", "The cut breaks 5.9 Mg–P (2.56 Å), 3.0 Mg–As (2.61 Å) and 3.0 Si–As (2.35 Å) bonds per nm², for the two new faces together.", "The slab is bare and stoichiometric. A learned potential (PET-OMat) chose its cut and starting positions, from which r²SCAN relaxed it, with its middle held. A reconstruction may have been missed.", "The remaining notes are on the crystal's structure and ground state.", "The gap in r²SCAN is typically 20 to 30% too narrow, by our tests."], "caution": "Some of these results are doubtful; see the notes after them.", "values": {"surface_energy_J_per_m2": 1.01, "ionisation_energy_eV": 4.96, "electron_affinity_eV": 3.39, "ionisation_energy_hse06_eV": 5.19, "electron_affinity_hse06_eV": 3.26, "gap_at_face_eV": 1.12, "filled_surface_states_above_valence_top_eV": 0.45, "tensile_surface_stress_averaged_over_directions_N_per_m": 2.6, "outer_atoms_move_out_from_slab_middle_A": {"As": -0.32}}, "structure": {"cell": {"a": 11.771, "b": 5.752, "c": 5.788, "beta": 118.86}, "sites": [["Mg", "4c", 0.129, 0, 0.8723], ["Si", "4c", 0.127, 0.512, 0.3821], ["As", "2a", 0, 0.2937, 0], ["P", "2b", 0, 0.7171, 0.5], ["P", "4c", 0.2502, 0.2594, 0.7063]], "relaxed_in": "r²SCAN", "starting_structure": "a calculated one from the Open Quantum Materials Database", "slab": {"atoms": 64, "thickness_A": 20.3, "surface_cell": {"a": 5.75, "b": 11.77, "gamma": 90.0}}}, "ground_state": {"method": "r²SCAN", "program": "dft", "energy_above_hull_meV_per_atom": 3, "magnetic_order": "none"}, "notes_on_the_results": {"notes": ["Relaxing forms new As–P bonds of 2.49 Å.", "It moves Mg atoms by up to 1.2 Å, so the values are of a face that has rearranged, and may no longer end as it was cut."]}, "run_times": {"this_property": ["The learned potential PET-OMat, first guess at the structure, which DFT may not use (8 atoms): 11 s on 4 vCPUs (AMD EPYC).", "The learned potential PET-OMat, screening and relaxations of candidate slabs, 3 runs (at most 128 atoms): from 48 s (1 face) to 5.0 min (15 faces) on 16 vCPUs, summing to 6.7 min.", "r²SCAN relaxation in a fixed cell, 8 runs (cell with vacuum): from 26 s (48 atoms, 6 k-points, 6 steps) to 74 s (72 atoms, 6 k-points, 6 steps) on 16 vCPUs (AMD EPYC), summing to 6.6 min.", "r²SCAN single point, 21 runs: from 11 s (16 atoms, 105 k-points) to 1.7 min (32 atoms, 100 k-points, cell with vacuum) on 16 vCPUs, summing to 13 min.", "r²SCAN single point, 6 runs: from 10 s (8 atoms, 80 k-points) to 20 s (8 atoms, 180 k-points) on 4 vCPUs (AMD EPYC), summing to 87 s.", "r²SCAN single point with band energies, 4 runs (cell with vacuum): from 74 s (64 atoms, 8 k-points, bands at 18 k-points) to 2.1 min (64 atoms, 15 k-points, bands at 22 k-points) on 16 vCPUs (AMD EPYC), summing to 6.7 min.", "r²SCAN single point with band energies, 2 runs (8 atoms, bands at 1 k-point): 7 s (60 k-points) and 7 s (48 k-points) on 4 vCPUs (AMD EPYC).", "HSE06 single point with band energies (8 atoms, 60 k-points, bands at 4 k-points): 19 s on 16 vCPUs (AMD EPYC).", "HSE06 single point, 4 runs (48 atoms, 6 k-points, cell with vacuum): 15 to 36 min each on 16 vCPUs (AMD EPYC), summing to 1.9 h.", "Together these used 39 vCPU-hours.", "These runs were for 6 cuts of its faces together."]}}